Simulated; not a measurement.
{"formula": "Hf2Co3Al", "space_group": "P6_3/mmc", "property": "altermagnetism and spin splitting", "method": {"name": "r²SCAN", "program": "dft", "known_error": "Its classing of a given order agreed with a second analysis for all 137 antiferromagnets in our tests, so it is as sure as the calculated order and structure."}, "notes": ["The values leave out spin–orbit coupling.", "The remaining notes are on the crystal's structure and ground state.", "r²SCAN puts the magnetic metals Cr, Fe and Co too low in energy beside many of their compounds, so one that has been made can seem unstable, most of all where that element is among its competing phases."], "caution": "The crystal's structure or ground state is in some doubt; see the notes after the results.", "values": {"is_altermagnet": false, "largest_spin_moment_within_a_sphere_μB": 0.49}, "structure": {"cell": {"a": 5.029, "c": 7.593}, "sites": [["Hf", "4f", "1/3", "2/3", 0.0599], ["Co", "6h", 0.8279, 0.6558, 0.25], ["Al", "2a", 0, 0, 0]], "relaxed_in": "r²SCAN", "starting_structure": "a calculated one from the Alexandria database"}, "ground_state": {"method": "r²SCAN", "program": "dft", "energy_above_hull_meV_per_atom": 141, "magnetic_order": "antiferromagnetic", "kind_of_order_is_decided_in_this_method": false}, "notes_on_the_results": {"notes": ["In the calculated order, spins are parallel out to 4.75 Å, and opposed in all of the Co–Co pairs at 4.84 Å and in 2/3 at 5.03 Å. That leaves out the Co atoms with smaller moments. The real crystal's pattern can be another.", "It isn't an altermagnet, since a translation takes one spin's atoms to the other's, which makes the two spins' bands the same at every k-point. None of the orders that were searched is one.", "The remaining notes are on the crystal's structure and ground state.", "The magnetic order is undecided, since the lowest states are too close to rank with confidence. DFT often gives a metal weak moments that the real one lacks, so this one's may not be real."]}}